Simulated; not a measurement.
{"formula": "Ba2VO4", "space_group": "Pnma", "property": "phonon spectrum", "method": {"name": "harmonic phonons by finite displacements in r²SCAN+U", "program": "Our DFT code for the forces and phonopy 4.13 for the interpolation, with our own scripts for the force constants and sums", "known_error": "In our tests of r²SCAN, 11 of 136 crystals with a measured structure had an imaginary mode, and in 7 crystals whose lowest mode was at 20i to 73i cm⁻¹, VASP's lay within 9 cm⁻¹ of it."}, "notes": ["The force constants are from frozen waves at 8 distinct wavevectors, on a superlattice that is at least 11 Å across.", "The LO–TO splitting is from Born charges and ε∞ found by perturbation theory in our DFT code with PBEsol+U, on the crystal as relaxed in PBEsol+U, with a U of 2.4 eV on V, so the longitudinal modes and the highest frequency are less sure than the rest.", "The optical frequencies at Γ are without the shift of the longitudinal modes.", "The zone's boundary is listed only where a wave doubles the cell.", "The dispersion's lines are in the reciprocal axes of the conventional cell, and run from Γ up to the wave that doubles the primitive cell. A point with * is interpolated, which is least sure for the lowest branches, and can make a real mode imaginary. At ζ = 0 the longitudinal modes have their shift for that direction. A mode with * that lies below the lowest calculated one may be the interpolation's own error.", "A negative frequency is an imaginary one.", "Wavevectors q are in the reciprocal axes of the conventional cell.", "The remaining notes are on the crystal's structure and ground state.", "r²SCAN+U can choose the wrong magnetic order, or give one to a crystal that really has none.", "A U can give moments to a compound with one d electron that really has none, as it does the metal SrVO₃, and VO₂, whose ions really pair."], "caution": "Some of these results are doubtful; see the notes after them.", "values": {"has_imaginary_modes": true, "most_imaginary_frequency_cm-1": -34, "most_imaginary_at": "Γ", "highest_frequency_cm-1": 791, "optical_frequencies_at_gamma_cm-1": [-34, -23, 21, 45, 53, 55, 55, 55, 58, 64, 64, 73, 86, 87, 87, 92, 94, 96, 101, 103, 109, 110, 110, 118, 118, 124, 131, 133, 137, 140, 146, 147, 152, 153, 154, 157, 161, 165, 168, 170, 178, 182, 182, 190, 199, 240, 248, 250, 263, 268, 270, 274, 287, 304, 305, 306, 311, 318, 322, 330, 330, 332, 357, 373, 384, 603, 632, 635, 649, 650, 653, 664, 679, 693, 706, 706, 707, 769, 772, 774, 777], "highest_longitudinal_frequency_at_gamma_cm-1": 791, "frequencies_at_zone_boundary_cm-1": {"q = (0, 0, 1/2)": [-33, -33, 29, 29, 36, 36, 54, 54, 54, 54, 62, 62, 67, 67, 81, 81, 88, 88, 95, 95, 95, 95, 102, 102, 104, 104, 123, 123, 132, 132, 139, 139, 141, 141, 148, 148, 149, 149, 161, 161, 170, 170, 170, 170, 190, 190, 210, 210, 245, 245, 253, 253, 273, 273, 287, 287, 308, 308, 314, 314, 326, 326, 328, 328, 342, 342, 382, 382, 616, 616, 650, 650, 658, 658, 688, 688, 704, 704, 711, 711, 773, 773, 776, 776], "q = (1/2, 0, 0)": [-33, -33, 46, 46, 47, 47, 51, 51, 61, 61, 66, 66, 80, 80, 80, 80, 95, 95, 100, 100, 106, 106, 106, 106, 117, 117, 118, 118, 126, 126, 138, 138, 144, 144, 149, 149, 156, 156, 157, 157, 165, 165, 168, 168, 196, 196, 211, 211, 244, 244, 260, 260, 266, 266, 286, 286, 301, 301, 314, 314, 322, 322, 322, 322, 348, 348, 360, 360, 614, 614, 647, 647, 660, 660, 673, 673, 701, 701, 758, 758, 772, 772, 782, 782], "q = (1/2, 0, 1/2)": [15, 15, 34, 34, 54, 54, 59, 59, 61, 61, 61, 61, 84, 84, 86, 86, 92, 92, 100, 100, 102, 102, 111, 111, 112, 112, 124, 124, 128, 128, 131, 131, 135, 135, 152, 152, 158, 158, 159, 159, 161, 161, 167, 167, 201, 201, 201, 201, 246, 246, 267, 267, 267, 267, 280, 280, 310, 310, 315, 315, 321, 321, 321, 321, 350, 350, 351, 351, 621, 621, 650, 650, 658, 658, 669, 669, 708, 708, 752, 752, 771, 771, 778, 778], "q = (0, 1/2, 1/2)": [30, 30, 38, 38, 58, 58, 63, 63, 68, 68, 75, 75, 76, 76, 84, 84, 91, 91, 92, 92, 104, 104, 110, 110, 118, 118, 126, 126, 128, 128, 136, 136, 144, 144, 152, 152, 160, 160, 170, 170, 178, 178, 188, 188, 202, 202, 207, 207, 243, 243, 248, 248, 272, 272, 277, 277, 296, 296, 317, 317, 325, 325, 331, 331, 363, 363, 374, 374, 605, 605, 615, 615, 692, 692, 695, 695, 710, 710, 759, 759, 760, 760, 769, 769], "q = (0, 1/2, 0)": [36, 36, 43, 43, 59, 59, 63, 63, 67, 67, 73, 73, 79, 79, 84, 84, 94, 94, 96, 96, 105, 105, 105, 105, 115, 115, 118, 118, 130, 130, 139, 139, 143, 143, 155, 155, 164, 164, 170, 170, 177, 177, 185, 185, 203, 203, 204, 204, 240, 240, 252, 252, 271, 271, 280, 280, 302, 302, 310, 310, 328, 328, 328, 328, 365, 365, 369, 369, 604, 604, 617, 617, 690, 690, 697, 697, 708, 708, 756, 756, 760, 760, 773, 773], "q = (1/2, 1/2, 1/2)": [44, 44, 44, 44, 69, 69, 69, 69, 72, 72, 72, 72, 91, 91, 91, 91, 98, 98, 98, 98, 109, 109, 109, 109, 124, 124, 124, 124, 131, 131, 131, 131, 144, 144, 144, 144, 160, 160, 160, 160, 182, 182, 182, 182, 207, 207, 207, 207, 258, 258, 258, 258, 273, 273, 273, 273, 303, 303, 303, 303, 322, 322, 322, 322, 351, 351, 351, 351, 615, 615, 615, 615, 689, 689, 689, 689, 744, 744, 744, 744, 764, 764, 764, 764], "q = (1/2, 1/2, 0)": [55, 55, 55, 55, 67, 67, 67, 67, 71, 71, 71, 71, 87, 87, 87, 87, 102, 102, 102, 102, 107, 107, 107, 107, 120, 120, 120, 120, 137, 137, 137, 137, 145, 145, 145, 145, 156, 156, 156, 156, 183, 183, 183, 183, 206, 206, 206, 206, 258, 258, 258, 258, 277, 277, 277, 277, 298, 298, 298, 298, 325, 325, 325, 325, 348, 348, 348, 348, 615, 615, 615, 615, 690, 690, 690, 690, 743, 743, 743, 743, 766, 766, 766, 766]}, "dispersion_cm-1": {"(ζ, 0, 0)": {"ζ = 0": [-34, -23, 0, 0, 0, 21, 45, 53, 55, 55, 55, 58, 64, 64, 73, 86, 87, 87, 92, 94, 95, 101, 105, 109, 110, 110, 118, 118, 124, 131, 133, 137, 140, 146, 147, 152, 153, 157, 157, 161, 165, 170, 178, 182, 182, 189, 199, 238, 240, 248, 250, 263, 268, 272, 274, 287, 304, 305, 306, 311, 318, 322, 330, 332, 357, 364, 373, 384, 603, 632, 635, 649, 650, 653, 664, 693, 700, 706, 707, 769, 772, 772, 774, 791], "ζ = 5/24*": [-39, -14, 22, 27, 30, 43, 47, 54, 56, 58, 59, 63, 67, 70, 75, 82, 88, 91, 95, 98, 100, 101, 106, 109, 110, 116, 118, 119, 127, 128, 133, 137, 142, 147, 148, 149, 151, 155, 160, 162, 163, 167, 176, 176, 186, 194, 201, 232, 240, 249, 256, 260, 266, 272, 273, 285, 304, 306, 307, 313, 319, 321, 328, 331, 353, 355, 373, 373, 606, 623, 648, 648, 649, 655, 664, 691, 699, 702, 726, 769, 771, 773, 774, 790], "ζ = 1/4*": [-39, -18, 26, 32, 34, 48, 49, 54, 58, 59, 59, 64, 70, 71, 76, 81, 88, 91, 98, 99, 101, 101, 104, 109, 112, 118, 118, 119, 126, 129, 133, 138, 139, 145, 149, 150, 151, 155, 160, 163, 163, 167, 175, 175, 188, 195, 202, 230, 241, 249, 258, 260, 266, 271, 274, 285, 302, 307, 308, 314, 319, 320, 327, 331, 350, 354, 369, 371, 606, 622, 648, 648, 651, 656, 663, 690, 699, 702, 731, 768, 773, 773, 774, 789], "ζ = 1/2": [-33, -33, 46, 46, 47, 47, 51, 51, 61, 61, 66, 66, 80, 80, 80, 80, 95, 95, 100, 100, 106, 106, 106, 106, 117, 117, 118, 118, 126, 126, 138, 138, 144, 144, 149, 149, 156, 156, 157, 157, 165, 165, 168, 168, 196, 196, 211, 211, 244, 244, 260, 260, 266, 266, 286, 286, 301, 301, 314, 314, 322, 322, 322, 322, 348, 348, 360, 360, 614, 614, 647, 647, 660, 660, 673, 673, 701, 701, 758, 758, 772, 772, 782, 782]}, "(0, ζ, 0)": {"ζ = 0": [-34, -23, 0, 0, 0, 35, 45, 53, 55, 55, 55, 58, 64, 64, 86, 87, 87, 92, 94, 95, 101, 103, 109, 110, 110, 115, 118, 124, 131, 133, 137, 140, 145, 146, 147, 152, 153, 154, 157, 165, 168, 170, 178, 182, 182, 190, 199, 214, 240, 248, 257, 263, 268, 270, 274, 287, 304, 305, 306, 318, 322, 326, 330, 330, 332, 357, 373, 384, 603, 632, 635, 649, 650, 664, 679, 693, 706, 706, 707, 763, 769, 772, 774, 777], "ζ = 1/4*": [-26, 31, 32, 34, 51, 53, 55, 60, 61, 61, 65, 71, 75, 80, 81, 82, 84, 92, 97, 98, 98, 100, 104, 111, 114, 118, 118, 123, 131, 134, 136, 142, 145, 153, 154, 154, 155, 160, 165, 167, 171, 179, 180, 182, 185, 189, 193, 212, 239, 247, 252, 261, 265, 270, 282, 288, 300, 303, 310, 312, 325, 327, 328, 330, 347, 362, 372, 378, 602, 623, 623, 623, 678, 683, 691, 692, 704, 708, 726, 761, 766, 767, 775, 775], "ζ = 1/2": [36, 36, 43, 43, 59, 59, 63, 63, 67, 67, 73, 73, 79, 79, 84, 84, 94, 94, 96, 96, 105, 105, 105, 105, 115, 115, 118, 118, 130, 130, 139, 139, 143, 143, 155, 155, 164, 164, 170, 170, 177, 177, 185, 185, 203, 203, 204, 204, 240, 240, 252, 252, 271, 271, 280, 280, 302, 302, 310, 310, 328, 328, 328, 328, 365, 365, 369, 369, 604, 604, 617, 617, 690, 690, 697, 697, 708, 708, 756, 756, 760, 760, 773, 773]}, "(0, 0, ζ)": {"ζ = 0": [-34, -23, 0, 0, 0, 21, 45, 53, 55, 55, 56, 58, 64, 64, 73, 86, 87, 87, 92, 94, 95, 103, 106, 109, 110, 110, 118, 124, 129, 131, 133, 137, 140, 147, 148, 153, 154, 157, 161, 165, 168, 170, 174, 178, 182, 190, 199, 221, 240, 248, 250, 263, 268, 270, 274, 302, 304, 306, 311, 318, 321, 322, 330, 330, 332, 360, 373, 384, 603, 632, 649, 650, 653, 664, 679, 693, 699, 706, 707, 710, 772, 774, 775, 777], "ζ = 1/4*": [-34, -31, 19, 20, 32, 39, 40, 49, 56, 58, 61, 61, 61, 68, 75, 87, 88, 88, 91, 92, 98, 102, 105, 105, 106, 108, 119, 124, 131, 131, 135, 139, 140, 145, 146, 149, 153, 156, 159, 164, 166, 170, 172, 176, 185, 194, 200, 218, 241, 249, 249, 259, 270, 274, 277, 296, 305, 310, 311, 317, 323, 324, 328, 330, 335, 353, 378, 384, 607, 627, 648, 652, 653, 663, 682, 691, 702, 705, 709, 710, 772, 774, 775, 777], "ζ = 1/2": [-33, -33, 29, 29, 36, 36, 54, 54, 54, 54, 62, 62, 67, 67, 81, 81, 88, 88, 95, 95, 95, 95, 102, 102, 104, 104, 123, 123, 132, 132, 139, 139, 141, 141, 148, 148, 149, 149, 161, 161, 170, 170, 170, 170, 190, 190, 210, 210, 245, 245, 253, 253, 273, 273, 287, 287, 308, 308, 314, 314, 326, 326, 328, 328, 342, 342, 382, 382, 616, 616, 650, 650, 658, 658, 688, 688, 704, 704, 711, 711, 773, 773, 776, 776]}}, "density_of_states": {"bin_width_cm-1": 40, "percent_of_modes": [3, 13, 16, 14, 9, 2, 8, 7, 7, 2, 0, 0, 0, 0, 0, 4, 2, 5, 2, 5], "percent_imaginary": 0.6}, "mean_frequency_cm-1": null, "zero_point_energy_meV_per_atom": null, "vibrational_entropy_J_per_K_mol_atoms": null, "isochoric_heat_capacity_J_per_K_mol_atoms": null}, "structure": {"cell": {"a": 7.691, "b": 5.982, "c": 10.444}, "sites": [["Ba", "4c", 0.0007, 0.25, 0.1958], ["Ba", "4c", 0.152, 0.25, 0.5735], ["V", "4c", 0.2175, 0.25, 0.9209], ["O", "4c", 0.3225, 0.25, 0.0767], ["O", "4c", 0.4867, 0.25, 0.589], ["O", "8d", 0.2033, 0.0031, 0.3539]], "relaxed_in": "r²SCAN+U (U = 1 eV on V)", "starting_structure": "a guess, made by putting other elements into another crystal's structure, and relaxing or resizing it with learned potentials"}, "ground_state": {"method": "r²SCAN+U", "program": "our DFT code", "energy_above_hull_meV_per_atom": 6, "magnetic_order": "ferromagnetic", "kind_of_order_is_decided_in_this_method": false}, "notes_on_the_results": {"notes": ["There are imaginary modes at 3 of the 8 wavevectors that were calculated. The lowest calculated mode is 34i cm⁻¹ at Γ. It has 50% of its kinetic energy on O and 45% on Ba, and moves the atoms mostly along b. O moves furthest. So the crystal would distort at 0 K, unless zero-point motion prevents it. Heat can make such a structure stable, which harmonic phonons can't show.", "The sums over the modes don't count as values, since they need every mode to be real. With every imaginary mode, which is 0.6% of all, taken as a real one of the same size, the sums over the zone give a mean frequency of 271 cm⁻¹, a zero-point energy of 50.4 meV per atom, and at 298 K an entropy of 29.5 and a heat capacity of 20.8 J/(K·mol of atoms). The lowest gap in the spectrum runs from 384 to 601 cm⁻¹.", "The forces are those of its calculated ferromagnetic order at 0 K.", "The remaining notes are on the crystal's structure and ground state.", "The crystal lies 6 meV per atom above another structure of this formula, one from the Materials Project in space group P2_1/c.", "The lowest calculated mixture of competing phases rests on the fitted energy of V, with which that metal's compounds are usually off by 0.1 eV for each of its atoms, and seldom by over 0.3. Alloys and other metal-rich compounds of V are left out in r²SCAN+U, and one of them might lower the mixture.", "The magnetic order is undecided, since the lowest states are too close to rank with confidence.", "The gap depends on the order: in r²SCAN+U and on the same k-points, another state, with opposed spins and no net moment, has a gap that is 0.12 eV wider."]}, "run_times": {"this_property": ["Our DFT code, r²SCAN+U single point, 111 runs (spin-polarised): from 71 s (28 atoms, 128 k-points) to 7.7 min (56 atoms, 64 k-points) on 16 vCPUs, summing to 8.0 h.", "Our DFT code, PBEsol+U single point, 2 runs (28 atoms, 24 k-points, spin-polarised): 22 to 25 s each on 4 vCPUs (AMD EPYC).", "Our DFT code, PBEsol+U single point, 2 runs (28 atoms, spin-polarised): 17 s (80 k-points) and 23 s (96 k-points) on 16 vCPUs (AMD EPYC).", "Our DFT code, PBEsol+U search for the lowest filling of the orbitals (28 atoms, 8 k-points, spin-polarised, light settings): 6.0 min on 4 vCPUs (AMD EPYC).", "Our DFT code, PBEsol+U relaxation (28 atoms, 54 k-points, spin-polarised, 7 steps): 32 s on 16 vCPUs (AMD EPYC).", "Our DFT code, PBEsol+U single point with band energies, 2 runs (28 atoms, 80 k-points, spin-polarised): 25 s (bands at 24 k-points) and 50 s (bands at 75 k-points) on 16 vCPUs (AMD EPYC).", "Our DFT code, PBEsol+U DFPT permittivity and Born charges with their ground state (28 atoms, 48 k-points, further k-points of its own for the field's response, spin-polarised): 1.9 min on 16 vCPUs (AMD EPYC).", "phonopy, phonon spectrum and thermal properties from given force constants (28 atoms): 6 s on 4 vCPUs (AMD EPYC).", "phonopy, phonon density of states from given force constants (28 atoms): 3 s on 4 vCPUs (AMD EPYC).", "phonopy, phonon dispersion from given force constants (28 atoms): 2 s on 4 vCPUs (AMD EPYC).", "Together these used 129 vCPU-hours."]}}